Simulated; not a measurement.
{"formula": "Sb2Se3", "space_group": "C2/m", "property": "point defect", "of": {"defect": "interstitial Sb"}, "method": {"name": "HSE06 supercell at one k-point, with the atoms held where r²SCAN+rVV10 left them after a search in PBEsol, and corrected for its size", "program": "VASP 6.6.1, with our DFT code for the band gap and the permittivities, and pydefect 0.10.1 for the correction", "known_error": "This sort of defect wasn't checked systematically, but donors' levels deeper than 0.1 eV were 0.3 eV from measured ones on average, and anion vacancies' 0.5 eV."}, "notes": ["Charges from +3 to +1 were calculated, in a supercell of 50 atoms whose images lie 9.9 Å apart. There, at one mean-value k-point, away from Γ, VASP relaxed 14 defect structures with PBEsol, and then, with r²SCAN+rVV10, the best at each charge that the defect held. A relaxation stops, often at its first step in the second functional, once it is predicted to gain under 4 meV more in the first or 8 meV in the second, and that gain is counted. One that runs out of steps may have up to 50 meV left. The size correction (after Kumagai and Oba) uses a static permittivity of 19 to 121 by axis.", "Only its likeliest places were calculated, so a lower one may have been missed. Only the nearest neighbours are listed, so longer bonds may be left out.", "The remaining notes are on the crystal's structure and ground state.", "Without spin–orbit coupling, a narrow gap in r²SCAN+rVV10 of a compound of Sb, Te, Hg or Tl can be too wide as well as too narrow."], "caution": "Some of these results are doubtful; see the notes after them.", "values": {"host_band_gap_eV": 0.83}, "structure": {"cell": {"a": 14.096, "b": 4, "c": 9.913, "beta": 96.68}, "sites": [["Sb", "4i", 0.1142, 0, 0.4524], ["Sb", "4i", 0.3044, 0, 0.8632], ["Se", "4i", 0.1245, 0, 0.9616], ["Se", "4i", 0.2761, 0, 0.3452], ["Se", "4i", 0.4689, 0, 0.7088]], "relaxed_in": "r²SCAN+rVV10", "starting_structure": "a guess, made by putting other elements into another crystal's structure, and relaxing or resizing it with learned potentials"}, "ground_state": {"method": "r²SCAN+rVV10", "program": "our DFT code", "energy_above_hull_meV_per_atom": 16, "magnetic_order": "none"}, "notes_on_the_results": {"notes": ["VASP then ran HSE06 on four of the defect's structures and on the perfect cell, with the atoms held. Those are the states that were stable in r²SCAN or might become so, and the hybrid hasn't tested any other charge. The valence-band top is the perfect cell's highest level, moved by r²SCAN's step from its k-point to the true top, and the gap of 0.8 eV is HSE06's by our DFT code. These values leave out spin–orbit coupling, which narrows the ground state's gap by 0.07 eV.", "A carrier that is widely spread in r²SCAN isn't shown to be localised in the hybrid. In so small a cell its exchange with itself and the size correction then make its level too deep, so that isn't settled.", "As the Fermi level rises through the gap, the defect's charge seems to go from +3 to +1, then 0. (+3/+1) isn't settled, and came out 0.82 eV above the valence-band top and 0.01 eV below the conduction-band bottom. It takes more than one electron at once, but there the charge +2 lies 0.00 eV higher by a hydrogen-like estimate, so near that a negative U isn't shown. (+1/0) is shallow: no supercell had that charge, and a hydrogen-like model with a calculated band mass of 0.19 free-electron masses binds it by under 0.01 eV. No negative state was found to be stable in the gap.", "Counting from the valence-band top, the study from r²SCAN+rVV10's energies, in the same gap, has (+3/+2) at 0.82 eV; (+2/+1) not settled; (+1/0) not settled. Not all of that study's levels are settled.", "At a charge of +3, it has 6 Se at 2.75 to 3.11 Å and 1 Sb at 3.18 Å. At a charge of +1, it has 4 Se at 2.62 to 3.01 Å and 1 Sb at 2.93 Å, and one Se atom has moved 0.9 Å away from it.", "No run was made at a charge of 0, so a deeper state there isn't ruled out. No run was made at a negative charge, since the search stops where PBEsol shows no level of the defect's own for more electrons, so such a state isn't ruled out. The search stops at a charge of +3, though the defect has more electrons to lose. So a level may be missing where the Fermi level is low.", "The remaining notes are on the crystal's structure and ground state.", "The crystal lies 16 meV per atom above another structure of this formula, a measured one (COD 1537807) in space group Pnma, whose strongest bonds, judged by their lengths, form chains."]}, "run_times": {"this_property": ["Our DFT code, r²SCAN single point, 2 runs (10 atoms): 9 s (40 k-points) and 14 s (144 k-points) on 4 vCPUs (AMD EPYC).", "Our DFT code, r²SCAN single point with band energies (10 atoms, 96 k-points, bands at 141 k-points): 16 s on 16 vCPUs (AMD EPYC).", "Our DFT code, r²SCAN single point with band energies, 4 runs (10 atoms): from 12 s (96 k-points, bands at 10 k-points) to 18 s (96 k-points, bands at 39 k-points) on 4 vCPUs (AMD EPYC), summing to 61 s.", "Our DFT code, HSE06 single point with band energies (10 atoms, 60 k-points, bands at 7 k-points): 3.3 min on 16 vCPUs (AMD EPYC).", "Our DFT code, r²SCAN DFPT Γ-point phonons, permittivity and Born charges with their ground state (10 atoms, 144 k-points, further k-points of its own for the field's response): 2.8 min on 16 vCPUs (AMD EPYC).", "pydefect, finite-size charge corrections, 21 runs: 2 to 4 s each on 4 vCPUs, summing to 59 s.", "Its runs, timed or not, include those on the perfect crystal, and the semilocal search for the defect's structures."]}}